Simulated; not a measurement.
{"formula": "C12H11BrN2O", "space_group": "P-1", "property": "relaxed structure and formation energy", "method": {"name": "r²SCAN+rVV10", "program": "dft", "known_error": "On molecular and organic crystals with hydrogen in our tests, none with a Hubbard U, it put 14 formation energies 0.1 eV per atom below their measured enthalpies, and made volumes 5% too small, on average. Its competing phases and elements may have used any of our builds. Put on one zero, their energies agreed within 0.13 meV per atom in nine of ten, but about one magnetic run in fifty ended in another state."}, "notes": ["The hull is built from a list of measured and predicted phases of these elements, in the same method. Most of those were relaxed by a learned potential and then loosely by DFT, which in a few left the potential's cell as it was.", "The formation energy leaves out zero-point energy, which matters with so much hydrogen.", "The cohesive energy is relative to free atoms, and not to free molecules.", "An organic compound can lie far above the hull and still keep, since its bonds change only over high barriers.", "The groups are judged by their atoms' distances, and leave out bonds to metals.", "A label such as C1 counts that element's sites, in the structure's order.", "The formation energy is relative to graphite, H₂ molecules, O₂ molecules, N₂ molecules and solid Br₂.", "Our list of phases has no other structure of this formula, so none was compared.", "In a crystal of molecules, the gap in r²SCAN+rVV10 was typically 35 to 45% narrower than by G₀W₀ in our tests."], "values": {"formation_energy_eV_per_atom": -0.097, "energy_above_hull_meV_per_atom": 235, "cohesive_energy_eV_per_atom": 4.99, "band_gap_eV": 3.25, "gap_is_direct": false, "least_direct_gap_eV": 3.31, "density_g_per_cm3": 1.72, "volume_Å3_per_atom": 10.0, "magnetic_order": "none", "covalent_groups_of_non_metals_per_formula_unit": {"C12H11BrN2O": 1}, "dimensions_of_bonding": 0, "is_polar": false, "nearest_neighbours_Å": {"C–H": 1.08, "C–O": 1.23, "C–N": 1.32, "C–C": 1.37, "C–Br": 1.9}, "neighbours": {"C1, C2, C6, C7 and C12": "1 H at 1.08 Å and 2 C at 1.37 to 1.41 Å (C–C–C 118 to 121°)", "C3, C9 and C10": "2 C at 1.37 to 1.50 Å and 1 N at 1.32 to 1.44 Å", "C4": "1 O at 1.23 Å and 2 N at 1.36 and 1.42 Å", "C5": "2 C at 1.39 Å (122° apart) and 1 Br at 1.90 Å", "C8 and C11": "3 H at 1.09 Å and 1 C at 1.49 to 1.50 Å", "H1, H2, H3, H4, H5, H6, H7, H8, H9, H10 and H11": "1 C at 1.08 to 1.09 Å", "O": "1 C at 1.23 Å", "N1": "3 C (1 at 1.36, 1 at 1.42 and 1 at 1.44 Å)", "N2": "2 C at 1.32 and 1.36 Å (120° apart)", "Br": "1 C at 1.90 Å"}, "lowest_mixture_of_other_formulas": [{"formula": "C", "share_of_atoms": 0.426}, {"formula": "NH3·H2O", "space_group": "Pbca", "share_of_atoms": 0.259, "formation_energy_eV_per_atom": -0.675}, {"formula": "NH4Br", "space_group": "P-43m", "share_of_atoms": 0.222, "formation_energy_eV_per_atom": -0.6, "structure_is_from": "the Materials Project"}, {"formula": "CH4", "space_group": "I-43m", "share_of_atoms": 0.093, "formation_energy_eV_per_atom": -0.258, "structure_is_from": "the Materials Project"}], "energy_above_that_mixture_meV_per_atom": 235}, "structure": {"cell": {"a": 7.043, "b": 7.16, "c": 11.742, "alpha": 96.66, "beta": 108.75, "gamma": 101.04}, "sites": [["C", "2i", 0.0022, 0.4786, 0.2527], ["C", "2i", 0.0344, 0.1501, 0.2053], ["C", "2i", 0.0555, 0.6981, 0.8271], ["C", "2i", 0.14, 0.7379, 0.0478], ["C", "2i", 0.1478, 0.4973, 0.3682], ["C", "2i", 0.1844, 0.1756, 0.3204], ["C", "2i", 0.2412, 0.3493, 0.4034], ["C", "2i", 0.3696, 0.1702, 0.6942], ["C", "2i", 0.4109, 0.7327, 0.9619], ["C", "2i", 0.4791, 0.7867, 0.1775], ["C", "2i", 0.4762, 0.7188, 0.8533], ["C", "2i", 0.4507, 0.2399, 0.9211], ["H", "2i", 0.0095, 0.9852, 0.8594], ["H", "2i", 0.0607, 0.4014, 0.7767], ["H", "2i", 0.2568, 0.0583, 0.3449], ["H", "2i", 0.2375, 0.0511, 0.6824], ["H", "2i", 0.3562, 0.369, 0.4937], ["H", "2i", 0.2903, 0.2345, 0.9077], ["H", "2i", 0.3051, 0.295, 0.6733], ["H", "2i", 0.4078, 0.576, 0.7943], ["H", "2i", 0.3564, 0.2561, 0.1164], ["H", "2i", 0.4248, 0.8233, 0.797], ["H", "2i", 0.4446, 0.136, 0.6293], ["O", "2i", 0.0463, 0.284, 0.9727], ["N", "2i", 0.209, 0.7239, 0.9467], ["N", "2i", 0.2837, 0.7784, 0.1628], ["Br", "2i", 0.2188, 0.7329, 0.4826]], "relaxed_in": "r²SCAN+rVV10", "before_relaxation": {"source": "a measured one from the Crystallography Open Database", "space_group": "P-1", "cell": {"a": 7.108, "b": 7.486, "c": 11.923, "alpha": 99.79, "beta": 107.06, "gamma": 98.48}, "sites": [["C", "2i", 0.0079, 0.4771, 0.2516], ["C", "2i", 0.0231, 0.1551, 0.2078], ["C", "2i", 0.0542, 0.6959, 0.8252], ["C", "2i", 0.1324, 0.7385, 0.0428], ["C", "2i", 0.1421, 0.498, 0.3643], ["C", "2i", 0.1627, 0.18, 0.3216], ["C", "2i", 0.2221, 0.3523, 0.3997], ["C", "2i", 0.3972, 0.1765, 0.7054], ["C", "2i", 0.4021, 0.7301, 0.9571], ["C", "2i", 0.4608, 0.7829, 0.1675], ["C", "2i", 0.4673, 0.7142, 0.8486], ["C", "2i", 0.4691, 0.2427, 0.9291], ["H", "2i", 0.015, 0.946, 0.839], ["H", "2i", 0.036, 0.441, 0.772], ["H", "2i", 0.211, 0.073, 0.354], ["H", "2i", 0.287, 0.067, 0.697], ["H", "2i", 0.311, 0.373, 0.47], ["H", "2i", 0.348, 0.239, 0.916], ["H", "2i", 0.383, 0.28, 0.695], ["H", "2i", 0.389, 0.598, 0.785], ["H", "2i", 0.416, 0.278, 0.134], ["H", "2i", 0.432, 0.804, 0.803], ["H", "2i", 0.451, 0.113, 0.647], ["O", "2i", 0.0497, 0.2793, 0.9757], ["N", "2i", 0.202, 0.7216, 0.9436], ["N", "2i", 0.2684, 0.7755, 0.1557], ["Br", "2i", 0.2186, 0.7315, 0.4748]]}}, "measured": ["The calculation began from the structure of COD 7052494 (George et al., New Journal of Chemistry, 2003, doi:10.1039/b207090a)."], "notes_on_the_results": {"notes": ["DFT reaches this structure both by itself and after a learned potential has taken the relaxation's first steps. No distortion of lower symmetry was looked for, except any that an order of spins or orbitals brings, so the crystal may be unstable against one.", "Its volume ends 8% smaller than in the measured structure from which it began. The calculation leaves out thermal and zero-point expansion.", "The strongest bonds, judged by their lengths, form separate C₁₂H₁₁ON₂Br groups, and the shortest contact between those is H–O at 2.16 Å. Between atoms other than H it is C–N at 3.14 Å.", "No moments survive from a start with parallel spins.", "The band gap is indirect, from the zone-boundary point k = (0.5, 0, 0) to the zone-boundary point k = (−0.5, 0.5, 0.5). The least direct gap lies at a point near k = (−0.45, 0.17, 0.42). Here k is in the reciprocal axes of the conventional cell."]}, "run_times": {"relaxation_and_ground_state": ["The learned potential PET-MAD, first guess at the structure, which DFT may not use (54 atoms): 35 s on 4 vCPUs (AMD EPYC).", "r²SCAN+rVV10 single point, 2 runs (54 atoms, 18 k-points, spin-polarised): 19 to 23 s each on 16 vCPUs (Intel Xeon).", "r²SCAN+rVV10 relaxation, 4 runs (54 atoms): from 18 s (24 k-points, 2 steps) to 59 s (12 k-points, 14 steps) on 16 vCPUs (Intel Xeon), summing to 2.3 min.", "r²SCAN+rVV10 single point with band energies, 3 runs (54 atoms, 24 k-points): from 18 s (bands at 30 k-points) to 80 s (bands at 111 k-points) on 16 vCPUs (Intel Xeon), summing to 2.1 min.", "Together these used 84 vCPU-minutes."]}}